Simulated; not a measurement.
{"property": "hyperfine couplings of a paramagnetic defect, as ESR and ENDOR would see them", "host": "hexagonal La₂O₃", "formula": "La2O3", "defect": "Si on a site of La next to an interstitial O", "symbol": "Si_La–O_i", "charge": 2, "spin_S": "1/2", "method": "Every coupling is calculated by DFT, and not measured, in the plane-wave PAW program VASP 6.6.1 (a patched build), with the tensors as in Szász, Hornos, Marsman and Gali (Phys. Rev. B 88, 075202). Each is under its method's name: the screened hybrid HSE06; DD-PBE0, an unscreened hybrid with a share of 1/ε∞ = 0.225 of exact exchange (with ε∞ from r²SCAN in our DFT code); the meta-GGA r²SCAN; or the GGA PBEsol. With less exact exchange a trapped carrier tends to spread further. The cell has 120 sites, on r²SCAN's lattice from our DFT code, with the Γ point alone, a cutoff of 400 eV and the PAW files La_GW, O and Si_GW. The starting structure and the spin came from an earlier search over sites, shapes and spins, in r²SCAN and HSE06 in our DFT code. HSE06 relaxed it at that spin, aiming at forces under 0.05 eV/Å. Each method was then made self-consistent at that one structure and spin, from HSE06's orbitals. The contact term includes VASP's perturbative term for the core's polarisation at O, which VASP finds with a GGA's potential in every method. It leaves out the frozen core's polarisation at La and Si. No quadrupole coupling is given for La, as the field gradient there depends too much on the PAW file or on spin–orbit coupling. The calculation is scalar-relativistic, with no spin–orbit coupling, and so has no g shift and no orbital term. It has no vibrations either. Nuclear spins, moments and abundances are from EasySpin's table, after Stone (IAEA INDC(NDS)-0658 and 0650).", "lab_check": "For nuclei other than transition-metal guests' own, the method passed its check against 73 measured couplings of 45 centres: HSE06's median error in a coupling's size was 7%, with 65 within 30%. DD-PBE0's was 7%, r²SCAN's 10% and PBEsol's 19%. HSE06's median error in 16 measured quadrupole couplings' sizes was 8%, and 58 of 71 centres had the point group of their source's model. Signs weren't checked, and many of the measured values were read from abstracts or from others' tables. Another 8 measured centres have no finished calculation.", "known_error": "In tests in HSE06 on a few centres, the largest coupling of the atom with the most spin changed by up to 7% in a cell twice as large (5 centres, in SiC, AlN, Si₃N₄ and HfO₂), by up to 3% with a higher cutoff and finer grids (9 centres), and by under 1% when relaxed further (10). In the first two of those tests, weaker couplings changed by up to 11% and 6%. All of those were at the Γ point. For five more centres in smaller cells of InGaZnO₄, In₂O₃ and ZnO, three of them at a mean-value point, the higher cutoff and finer grids changed none by over 4%. In narrower gaps the spin reaches further, and the errors are larger: for Se⁺ in Si, in PBEsol, 512 sites on a mesh changed the nearest Si's coupling by about 20%, and a weaker one by over a factor of two. Each PAW file was tested on a few small radicals or free ions, against all-electron X2C in PySCF in the same functional, with the coupling's operator by our own code. Each isotope below has VASP's error in a for the worst test with s-like spin, and for the worst with pure p or d spin, whose a comes from polarisation alone, where there was such a test. Those errors are percentages of the all-electron HSE06 value, and a positive one lies on the side away from zero. With p or d spin, much of r²SCAN's and PBEsol's difference from HSE06 in a is this error in the core's treatment, so b and the atoms' spins compare the functionals more fairly. The field gradients weren't tested in that way. Quadrupole couplings of B, Zn, Ga, Ge and In may be somewhat off. Searching 61 defects again, with three times the random moves, found a lower state at 7 of their 183 stable charges (4%).", "definitions": "Couplings are for H = S·A·I, with the state's whole spin S, and include the sign of the isotope's magnetic moment. The isotropic part a is the contact term. The axial part b is half of the dipolar principal value of largest size, so an axial tensor has a + 2b along its axis and a − b across it. At g = 2, 28.0 MHz splits a line by 1 mT. Vzz is the electric field gradient's principal value of largest size, and η is |Vxx − Vyy|/|Vzz|. In the methods other than HSE06, b and Vzz are from the principal values whose axes lie nearest to HSE06's. An atom's spin is the net spin, in electrons, of all the space that is nearer to it than to any other atom, so a vacancy's is shared among its neighbours. The parts by angular momentum are those within its PAW sphere, which misses much of a diffuse orbital and can take in some of a neighbour's. Places are in Å from the defect's middle. They and the axes are in the Cartesian frame of the primitive cell below. A small v is a vacancy.", "structure_in_HSE06": {"in_words": "One Si lies between the sites, with 4 O at 1.65 to 1.68 Å. One O lies 0.83 Å from a 6-fold site of O, with 1 O at 1.32 Å and 2 La at 2.59 Å. A 7-fold site of La is empty, 1.01 Å from the Si and 2.15 Å from the O. Those two atoms are 2.96 Å apart. A host's atom between the sites, with an empty site beside it, has sometimes just swung aside, with its bonds whole.", "atoms_as_element_x_y_z_spin": ["Si 0.00 -0.46 -1.20 0.00", "O 0.00 0.95 1.40 0.56", "O 0.00 2.25 1.17 0.35", "O 0.00 -2.07 -0.82 0.00", "O 1.40 0.36 -0.92 0.01", "O -1.40 0.36 -0.92 0.01", "O 0.00 -0.50 -2.88 0.00", "O 0.00 -0.49 3.54 0.03", "La 2.07 0.52 2.89 0.00", "La -2.07 0.52 2.89 0.00", "O 2.33 -1.75 1.45 0.00", "O -2.33 -1.75 1.45 0.00", "La -2.03 0.68 -3.47 0.00", "La 2.03 0.68 -3.47 0.00", "La 0.00 -2.81 -3.50 0.00", "La 2.02 2.95 -0.28 0.00", "La -2.02 2.95 -0.28 0.00", "O 1.91 2.86 3.47 0.00", "O -1.91 2.86 3.47 0.00", "La 0.00 4.18 2.88 0.01", "La 0.00 -2.72 2.81 0.00", "O 3.69 1.66 1.18 0.00", "O -3.69 1.66 1.18 0.00"]}, "spin_on_all_atoms_by_element": {"HSE06": {"La": 0.01, "O": 0.99, "Si": 0.0}, "DD-PBE0": {"La": 0.01, "O": 0.99, "Si": 0.0}, "r²SCAN": {"La": 0.01, "O": 0.99, "Si": 0.0}, "PBEsol": {"La": 0.02, "O": 0.98, "Si": 0.0}}, "isotopes": {"¹⁷O": {"I": "5/2", "γ/2π_MHz/T": -5.774, "Q_barn": -0.0256, "natural_abundance_percent": 0.038, "tests_on_radicals": {"with s-like spin": {"all_electron_a_in_HSE06_MHz": -275, "VASP's_error_percent": {"HSE06": 3, "r²SCAN": 15, "PBEsol": 6}}, "with pure p spin": {"all_electron_a_in_HSE06_MHz": -58.8, "VASP's_error_percent": {"HSE06": 5, "r²SCAN": 69, "PBEsol": 19}}, "VASP's_error_in_b_in_HSE06_percent": 2}}, "²⁹Si": {"I": "1/2", "γ/2π_MHz/T": -8.465, "natural_abundance_percent": 4.6832, "tests_on_radicals": {"with s-like spin": {"all_electron_a_in_HSE06_MHz": -416, "VASP's_error_percent": {"HSE06": 1, "r²SCAN": -5, "PBEsol": 2}}, "with pure p spin": {"all_electron_a_in_HSE06_MHz": -145, "VASP's_error_percent": {"HSE06": 3, "r²SCAN": -15, "PBEsol": 8}}, "VASP's_error_in_b_in_HSE06_percent": -1}}, "¹³⁹La": {"I": "7/2", "γ/2π_MHz/T": 6.061, "Q_barn": 0.2, "natural_abundance_percent": 99.91, "tests_on_radicals": {"with pure d spin": "none", "with s-like spin": {"all_electron_a_in_HSE06_MHz": 2920, "VASP's_error_percent": {"HSE06": -8, "r²SCAN": -11, "PBEsol": -17}}, "VASP's_error_in_b_in_HSE06_percent": -2}}}, "about_the_shells": "No symmetry was imposed on the runs. The approximate point group has those of the crystal's operations that keep the nearby atoms within 0.07 Å (0.2 Å in a flexible network, if its bonds match), and the main spins and their couplings within 15%, in HSE06 or on a mesh if one was run. Spins and tensors are averaged over it, since the supercell and its k-point often have less symmetry than the defect. Where they split like nuclei by more than that, the group found is too low. A shell is the nuclei of one element that lie about as far from the defect's middle and whose principal values match within about 5% of the largest, by symmetry or by chance. Its values are their mean, and its place, neighbours and axis are those of one of them. Only the defect's own atoms, those with the most spin and the most strongly coupled are given, and none that lies nearly as close to the defect's image in the next cell. The values are for one frozen structure, whose spin can be gathered on fewer atoms than ESR finds. A real centre that hops or tunnels between like distortions shows their average, and one on another of the host's sites may differ.", "approximate_point_group": "Cs", "shells": [{"nucleus": "¹⁷O", "count": 1, "role": "the defect's own and the one with the most spin in HSE06", "place_Å": "0.00 0.95 1.40", "neighbours": "1 O at 1.32 Å and 2 La at 2.59 Å", "spin_on_each_atom": {"HSE06": 0.556, "DD-PBE0": 0.552, "r²SCAN": 0.519, "PBEsol": 0.473}, "spin_in_its_sphere_in_HSE06": {"s": 0.009, "p": 0.474}, "isotropic_a_MHz": {"HSE06": -46.6, "DD-PBE0": -43.4, "r²SCAN": -72.1, "PBEsol": -21.2}, "core's_part_of_a_in_HSE06_MHz": 81.9, "axial_b_MHz": {"HSE06": -98.4, "DD-PBE0": -97.5, "r²SCAN": -92.7, "PBEsol": -81.5}, "principal_values_in_HSE06_MHz": [-243, 53.0, 50.4], "axis_of_b_in_HSE06": "0.00 0.17 0.98", "quadrupole_coupling_eQVzz/h_MHz": {"HSE06": 16.5, "DD-PBE0": 16.4, "r²SCAN": 15.9, "PBEsol": 14.6}, "η_in_HSE06": 0.71}, {"nucleus": "²⁹Si", "count": 1, "role": "the defect's own", "place_Å": "0.00 -0.46 -1.20", "from_the_nearest_atom_with_the_most_spin_Å": 2.96, "neighbours": "4 O at 1.65 to 1.68 Å", "spin_on_each_atom": {"HSE06": -0.001, "DD-PBE0": -0.001, "r²SCAN": -0.002, "PBEsol": -0.001}, "spin_in_its_sphere_in_HSE06": {"p": -0.001}, "isotropic_a_MHz": {"HSE06": 1.33, "DD-PBE0": 1.34, "r²SCAN": 1.6, "PBEsol": 1.64}, "axial_b_MHz": {"HSE06": -0.42, "DD-PBE0": -0.41, "r²SCAN": -0.39, "PBEsol": -0.39}, "principal_values_in_HSE06_MHz": [1.76, 1.73, 0.5], "axis_of_b_in_HSE06": "0.00 0.63 0.78"}, {"nucleus": "¹⁷O", "count": 1, "place_Å": "0.00 2.25 1.17", "from_the_nearest_atom_with_the_most_spin_Å": 1.32, "neighbours": "1 O at 1.32 Å and 5 La at 2.58 to 3.20 Å", "spin_on_each_atom": {"HSE06": 0.353, "DD-PBE0": 0.353, "r²SCAN": 0.34, "PBEsol": 0.327}, "spin_in_its_sphere_in_HSE06": {"s": 0.006, "p": 0.293}, "isotropic_a_MHz": {"HSE06": -32.6, "DD-PBE0": -30.4, "r²SCAN": -47.6, "PBEsol": -14.2}, "core's_part_of_a_in_HSE06_MHz": 51.8, "axial_b_MHz": {"HSE06": -64.1, "DD-PBE0": -63.9, "r²SCAN": -61.2, "PBEsol": -56.0}, "principal_values_in_HSE06_MHz": [-161, 33.5, 29.5], "axis_of_b_in_HSE06": "0.00 0.15 0.99", "quadrupole_coupling_eQVzz/h_MHz": {"HSE06": -14.2, "DD-PBE0": -14.1, "r²SCAN": -14.2, "PBEsol": -13.5}, "η_in_HSE06": 0.87}, {"nucleus": "¹³⁹La", "count": 1, "place_Å": "0.00 4.18 2.88", "from_the_nearest_atom_with_the_most_spin_Å": 3.55, "neighbours": "7 O at 2.33 to 2.69 Å", "spin_on_each_atom": {"HSE06": 0.007, "DD-PBE0": 0.007, "r²SCAN": 0.007, "PBEsol": 0.009}, "spin_in_its_sphere_in_HSE06": {"s": 0.001, "p": 0.004, "f": 0.001}, "isotropic_a_MHz": {"HSE06": 23.6, "DD-PBE0": 23.5, "r²SCAN": 27.5, "PBEsol": 16.7}, "axial_b_MHz": {"HSE06": 10.9, "DD-PBE0": 11.1, "r²SCAN": 12.1, "PBEsol": 13.4}, "principal_values_in_HSE06_MHz": [45.4, 12.8, 12.7], "axis_of_b_in_HSE06": "0.00 0.84 0.54"}, {"nucleus": "¹⁷O", "count": 1, "place_Å": "0.00 -0.49 3.54", "from_the_nearest_atom_with_the_most_spin_Å": 2.58, "neighbours": "4 La at 2.34 to 2.41 Å and 1 O at 2.58 Å", "spin_on_each_atom": {"HSE06": 0.031, "DD-PBE0": 0.032, "r²SCAN": 0.045, "PBEsol": 0.056}, "spin_in_its_sphere_in_HSE06": {"s": 0.001, "p": 0.028}, "isotropic_a_MHz": {"HSE06": -5.96, "DD-PBE0": -5.77, "r²SCAN": -8.36, "PBEsol": -4.96}, "core's_part_of_a_in_HSE06_MHz": 4.57, "axial_b_MHz": {"HSE06": -5.66, "DD-PBE0": -5.82, "r²SCAN": -7.65, "PBEsol": -8.71}, "principal_values_in_HSE06_MHz": [-17.3, -0.35, -0.24], "axis_of_b_in_HSE06": "0.00 -0.69 0.72", "quadrupole_coupling_eQVzz/h_MHz": {"HSE06": 0.21, "DD-PBE0": 0.21, "r²SCAN": 0.3, "PBEsol": 0.43}, "η_in_HSE06": 0.7}, {"nucleus": "¹³⁹La", "count": 2, "place_Å": "2.07 0.52 2.89", "from_the_nearest_atom_with_the_most_spin_Å": 2.59, "neighbours": "8 O at 2.31 to 3.20 Å", "spin_on_each_atom": {"HSE06": -0.001, "DD-PBE0": -0.001, "r²SCAN": -0.001, "PBEsol": 0.0}, "spin_in_its_sphere_in_HSE06": {"p": 0.001, "d": -0.002}, "isotropic_a_MHz": {"HSE06": -5.49, "DD-PBE0": -5.33, "r²SCAN": -5.86, "PBEsol": -6.78}, "axial_b_MHz": {"HSE06": 2.88, "DD-PBE0": 2.9, "r²SCAN": 3.14, "PBEsol": 3.4}, "principal_values_in_HSE06_MHz": [-8.62, -8.11, 0.27], "axis_of_b_in_HSE06": "0.72 -0.56 0.41"}, {"nucleus": "¹³⁹La", "count": 2, "place_Å": "2.02 2.95 -0.28", "from_the_nearest_atom_with_the_most_spin_Å": 3.3, "neighbours": "7 O at 2.31 to 2.73 Å", "spin_on_each_atom": {"HSE06": 0.001, "DD-PBE0": 0.001, "r²SCAN": 0.001, "PBEsol": 0.003}, "spin_in_its_sphere_in_HSE06": {"p": 0.001, "d": -0.001, "f": 0.001}, "isotropic_a_MHz": {"HSE06": 0.13, "DD-PBE0": 0.22, "r²SCAN": 0.85, "PBEsol": -1.44}, "axial_b_MHz": {"HSE06": 3.39, "DD-PBE0": 3.47, "r²SCAN": 3.95, "PBEsol": 4.5}, "principal_values_in_HSE06_MHz": [6.91, -3.51, -3.01], "axis_of_b_in_HSE06": "0.84 0.46 -0.28"}, {"nucleus": "¹³⁹La", "count": 1, "place_Å": "0.00 -0.49 5.94", "from_the_nearest_atom_with_the_most_spin_Å": 4.77, "neighbours": "7 O at 2.34 to 2.77 Å", "spin_on_each_atom": {"HSE06": 0.001, "DD-PBE0": 0.001, "r²SCAN": 0.001, "PBEsol": 0.002}, "isotropic_a_MHz": {"HSE06": 4.25, "DD-PBE0": 4.48, "r²SCAN": 6.1, "PBEsol": 5.91}, "axial_b_MHz": {"HSE06": 0.76, "DD-PBE0": 0.79, "r²SCAN": 1.23, "PBEsol": 1.79}, "principal_values_in_HSE06_MHz": [5.77, 3.55, 3.44], "axis_of_b_in_HSE06": "0.00 0.07 1.00"}], "agreement_between_methods": {"about": "Each is against HSE06. The overlap is 1 − Σ|s − s′|/Σ(|s| + |s′|) over all atoms, and is 1 where their spins are the same. The counts and the mean are over the shells above that have a principal value of 5 MHz or more in HSE06, and the mean is of the changes' sizes, in the principal value whose axis lies nearest to that of HSE06's largest. DD-PBE0 has nearly HSE06's share of exact exchange in this host, so their agreement is little test.", "DD-PBE0": {"overlap_of_the_atoms'_spins": 1.0, "shells_with_the_same_sign_of_a": "7 of 7", "same_strongest_shell": true, "mean_change_in_the_largest_principal_value_percent": 2}, "r²SCAN": {"overlap_of_the_atoms'_spins": 0.95, "shells_with_the_same_sign_of_a": "7 of 7", "same_strongest_shell": true, "mean_change_in_the_largest_principal_value_percent": 21}, "PBEsol": {"overlap_of_the_atoms'_spins": 0.89, "shells_with_the_same_sign_of_a": "6 of 7", "same_strongest_shell": true, "mean_change_in_the_largest_principal_value_percent": 25}}, "host_crystal": {"space_group": "P-3m1", "primitive_cell_Å": ["3.9352 0.0000 0.0000", "-1.9676 3.4080 0.0000", "0.0000 0.0000 6.1270"], "supercell_matrix": [[2, 4, 0], [2, -2, 0], [-1, -2, -2]], "nearest_image_Å": 13.6}, "run_times": ["a rough start in PBEsol or PBEsol+U, an HSE06 relaxation, and the couplings in HSE06 and then in the three other methods, in VASP (121 atoms): 12,038 s on 16 vCPUs (Intel Xeon)."]}